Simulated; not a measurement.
{"formula": "Hf3Mo3AsP2", "space_group": "P-62m", "property": "optical response and colour of a metal", "method": {"name": "r²SCAN", "program": "dft", "known_error": "In our tests on 21 metals, its reflectance near 633 nm missed the measured one by 4 percentage points in the median, but by 19 to 28 in copper, TiN and AuAl₂, and in an earlier test by 38 in VN."}, "notes": ["The spectrum is that of independent particles, without local fields or spin–orbit coupling. The free electrons' damping isn't calculated, but taken as 0.1 eV. The transitions between bands are smeared by 0.1 eV, and their lifetimes, which would smooth peaks and dips, are left out.", "A reflectance is a flat surface's at normal incidence, and the colour is that of its mirror reflection in daylight. They and ε are means over polarisations. The film is free-standing and has that mean ε, and the sunlight is AM1.5G. The sphere is far smaller than the wavelength, and a value for a range is a mean over photon energy. The dip is the lowest clear local minimum from 390 to 750 nm, and its place is only rough.", "The lowest plasmon is taken as the first energy at which ε₁ rises through zero with an ε₂ under 2, or under 5 if that zero is sharp. The strongest peak of energy loss can lie far higher. Over 8 eV ε₁ often grazes zero, so the plasmon can be many eV wide, and another zero could have counted. Its energy hasn't been tested against measurement."], "structure": {"cell": {"a": 6.951, "c": 3.46}, "sites": [["Hf", "3f", 0.4068, 0, 0], ["Mo", "3g", 0.7397, 0, 0.5], ["As", "1a", 0, 0, 0], ["P", "2d", "1/3", "2/3", 0.5]], "relaxed_in": "r²SCAN", "starting_structure": "a calculated one from the Open Quantum Materials Database"}, "values": {"unscreened_plasma_energy_of_free_electrons_eV": 2.44, "least_unscreened_plasma_energy_over_polarisations_eV": 2.05, "polarisation_of_plasmon_and_onset": "along c", "lowest_plasmon_eV": 21.32, "interband_onset_eV": null, "reflectance_percent": {"450 nm": 48, "550 nm": 54, "633 nm": 52, "650 nm": 51}, "permittivity_at_633_nm": {"ε1": 23, "ε2": 23}, "dip_in_reflectance": {"wavelength_nm": 450, "reflectance_percent": 48}, "interband_ε2": {"0.5 eV": 28, "0.75 eV": 25, "1 eV": 18, "1.25 eV": 16, "1.5 eV": 16, "2 eV": 25, "3 eV": 20, "5 eV": 10}, "colour_CIELAB": {"L*": 78, "a*": -3, "b*": 5, "C*": 6}, "sunlight_absorbed_by_an_opaque_piece_percent": 49, "daylight_through_a_10_nm_film_percent": 15, "width_of_hyperbolic_range_eV": 0.0, "absorption_of_a_small_sphere_in_water_um2_per_um3": {"400 to 700 nm": 7.8, "700 to 1350 nm": 3.4}, "mean_interband_ε2_from_800_to_2500_nm": 20}, "ground_state": {"method": "r²SCAN", "program": "dft", "energy_above_hull_meV_per_atom": 76, "magnetic_order": "none"}, "notes_on_the_results": {"notes": ["The free electrons' plasma energy is 2.44 eV (2.0 across c and 3.1 along c). The plasmon is given for light polarised along c, where the crystal conducts best. That polarisation's ε₁ first rises through zero at 0.77 eV, but with an ε₂ of 21 that is too damped to count as a plasmon. The lowest zero that is sharp, or has little loss, is the plasmon at 21.32 eV.", "Up to 8 eV, the mean ε₂ of the transitions between bands has local peaks of 28 at 2.2 eV, 28 at 3.5 eV and 10 at 6.3 eV. For light polarised along c, the ε₂ of the transitions between bands is already over 1 at 0.3 eV, the lowest energy that is looked at, so no onset is given. A clear window, in which it stays under 1 just above the plasmon, is looked for only where the plasmon lies under 5 eV.", "The absorption of a small sphere of it in water has no strong, clear peak between 0.5 and 5 eV, but rises to 52 μm² per μm³ by 5 eV. The sphere's plasmon needs ε₁ near −3.5 and a small ε₂.", "From 5.85 eV to 6.15 eV, ε₁ is negative for one polarisation and positive for another, and that is the widest of several such stretches. But to count as hyperbolic it has to be larger in size than ε₂ in both, and no such range is 0.05 eV wide. Within that stretch it comes nearest at 5.94 eV, where ε is 1.4 + 11i across c and −1.2 + 9.5i along c."]}, "run_times": {"this_property": ["r²SCAN single point with independent-particle optics (9 atoms, 637 k-points, 147 bands, k·p interpolation between the k-points): 98 s on 4 vCPUs (AMD EPYC)."]}}